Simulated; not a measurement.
{"material": "amorphous SiO₂/largely crystalline HfO₂ with an oxide layer of Dy, at 3.6×10¹⁴ cations/cm²", "family": "thinner and thicker dipole layers between amorphous silica and largely crystalline hafnia", "design": {"dopant": "Dy", "codopant": null, "share": 50, "cations": 4}, "added_cations_1e14_per_cm2": {"Dy": 3.63}, "method": "Learned potentials made this structure. NEP89 quenched the two films, and PET-MAD relaxed them, and then, with every mass set to 25 u, melted the middle of the stack at 5000 K, held it at 3200 K for 4.5 ps, cooled it to 1400 K in 9 ps and then to 100 K, and relaxed it. r²SCAN in our DFT code at 500 eV (PAW, Γ point, dipole correction) then relaxed it for up to 12 steps, towards 0.12 eV/Å. Atoms tagged 0 stayed where the potentials put them, and those tagged 2 moved as one body. The undoped stacks' and crystalline oxides' values were calculated beforehand in our DFT code, with the same PAW files. A threshold shift is the vacuum step of a blank, which is the same stack with a layer of HfO₂, less this stack's. The learned potential is poor for open 4f shells, so it melted Y in place of Dy, and only the DFT relaxation tells the two apart. There Dy is trivalent, with its 4f electrons held in the core, so their levels are left out of the gap. The blank's layer has as many cations as this one. What HSE06 adds to the blank is taken from a blank with eight. No cell was tested for whether bonds still join the silica to the hafnia.", "check_against_measurements": "At this dose the method failed its check. With La, Al and Y, mean shifts from the blank were 0.165 V off, where predicting no shift gives 0.166, though the three came out in the measured order. From the stack with no layer, which wasn't the check's zero, they were 0.05 V off. The measured values were interpolated or scaled from other doses, and the other elements and quantities are unchecked at this one. Measured with Dy alone, in other stacks: about −0.25 V from a 1 nm cap, of which an unknown share reached the interface (Van Elshocht et al., Journal of Vacuum Science and Technology B 27, 209, 2009).", "limits": "There is no silicon channel, gate metal or fixed charge, and the layer was put at the interface by hand. The potentials have no explicit long-range electrostatics. PET-MAD's energies favour large dipoles more than r²SCAN's do, so it probably exaggerates differences between layers. The slab's free faces can set its gap. The melt's height is fixed by an assumed volume for each oxide, which the added thickness mostly repeats.", "note": "This is one small glass. Its step scatters from glass to glass by 0.6 to 1.2 V, depending on the layer, so only the mean of many is a prediction. A state's shares are as our DFT code divides it among the atoms, and another division would give other shares.", "caution": "Some of these results are doubtful; see the notes after them.", "zero_of_the_shifts": "The blank only adds HfO₂ to HfO₂, which should shift nothing, yet its vacuum step lies 0.21 ± 0.05 V from that of the stack with no layer, for an unknown cause. So the zero of these shifts is unsure by about that much, and those from the blank were mostly more negative than the measured ones. This layer's mean shift is negative from the blank and positive from the stack with no layer, so the calculation doesn't show which way it moves a threshold.", "threshold_shift_of_all_cells_V": {"mean": -0.096, "standard_error": 0.072, "cells": 127, "mean_from_the_stack_with_no_layer": 0.116}, "r2SCAN": {"vacuum_step_hafnia_less_silica_eV": -1.498, "slab_gap_eV": 4.211, "highest_filled_state_shares": {"Si": 0.0, "O": 0.95, "Hf": 0.04, "Dy": 0.01}, "lowest_empty_state_shares": {"Si": 0.0, "O": 0.38, "Hf": 0.62, "Dy": 0.0}, "threshold_shift_V": -0.061, "largest_force_left_eV_per_angstrom": 0.101, "dopants": {"Dy": {"effective_coordination_number": 4.62, "oxygen_bond_angstrom": 2.227, "share_of_its_oxygens_on_Si": 0.88, "share_of_its_oxygens_on_Hf": 0.38}}, "Si_O_Si_bridges": 39, "oxygens_on_one_Si": 18, "O_O_bonds": 0}, "structure_from_the_learned_potentials": {"cell_angstrom": [10.5, 10.5, 28.0], "elements": "Si O Si O Si O Si Si O O O Si O Si O O O Si O O O O Si O Si O O O O Si O O O O O O Si Si Si Si Si O O O O O Si O O O O O O O O O Si O O O Si Si O O O Si O Si O O Si Si O O Hf Hf O O Hf O Hf O O O O Hf Hf O Hf O Hf O O Hf O O O O O Hf O Hf O O O O Hf O O O O Hf O O Hf O O Hf Hf O O Hf O Hf Hf O Hf O O O Hf O O O Hf O O O O O O Hf Hf O O O O Dy Dy Dy O O O Dy", "tags": "0101000011111101111111011001100100101110100001111000001000010100110100101212211221211221122211122111212111112212111122111222121212212212221212221111111111", "positions_angstrom": [[3.743, 9.258, 7.323], [2.145, 0.558, 12.802], [0.996, 9.025, 6.482], [6.244, 2.579, 10.85], [5.669, 6.847, 7.49], [3.729, 0.395, 7.537], [1.188, 6.043, 6.162], [9.689, 3.949, 5.931], [7.44, 9.829, 12.524], [3.218, 6.778, 12.522], [9.924, 3.863, 12.405], [8.706, 0.96, 9.374], [1.531, 7.591, 10.444], [0.61, 3.884, 11.316], [6.398, 7.084, 8.915], [9.796, 9.087, 12.166], [2.318, 0.85, 15.597], [9.986, 7.956, 13.358], [0.123, 4.414, 9.894], [8.584, 9.909, 9.944], [2.814, 2.904, 13.787], [1.18, 2.33, 11.214], [3.985, 4.706, 6.284], [6.18, 4.604, 12.814], [2.199, 1.02, 11.247], [5.349, 4.508, 5.358], [6.988, 3.467, 7.192], [8.996, 1.836, 10.656], [8.524, 7.266, 13.74], [10.188, 5.199, 8.597], [9.614, 4.097, 7.558], [8.138, 2.617, 14.044], [8.946, 6.193, 8.881], [3.477, 3.138, 6.522], [1.801, 4.966, 11.652], [4.702, 2.614, 8.604], [2.03, 1.551, 14.145], [8.344, 9.145, 11.356], [4.727, 2.606, 10.206], [4.295, 1.884, 7.22], [6.186, 4.18, 11.282], [2.595, 9.152, 6.174], [4.532, 5.652, 7.534], [8.241, 4.316, 5.226], [0.747, 9.041, 8.093], [3.671, 1.549, 10.797], [1.811, 6.667, 11.801], [7.924, 7.612, 10.948], [0.486, 6.841, 12.753], [8.18, 1.117, 6.188], [0.695, 7.567, 5.815], [9.844, 1.242, 8.197], [0.072, 10.287, 5.994], [0.232, 5.026, 5.345], [1.754, 10.277, 10.287], [2.716, 5.594, 5.759], [6.854, 4.629, 6.04], [5.634, 1.477, 6.407], [7.288, 1.22, 8.598], [4.53, 4.169, 10.825], [9.772, 1.103, 6.546], [7.545, 2.669, 15.546], [5.046, 8.304, 6.987], [3.22, 8.6, 8.716], [7.196, 5.105, 10.446], [7.641, 6.525, 9.781], [6.85, 6.189, 6.55], [1.762, 8.866, 9.417], [0.929, 5.877, 7.774], [10.278, 2.436, 5.747], [3.957, 7.16, 15.493], [7.044, 1.832, 7.102], [4.656, 10.104, 17.342], [3.115, 3.063, 20.761], [5.434, 1.529, 17.496], [1.866, 6.555, 22.348], [5.969, 4.809, 22.772], [9.682, 6.921, 17.114], [3.108, 10.046, 18.682], [0.72, 4.806, 22.774], [1.867, 3.057, 22.348], [4.196, 1.422, 19.17], [8.364, 3.056, 20.762], [5.351, 8.054, 15.303], [7.082, 0.986, 18.554], [9.778, 8.305, 21.244], [7.116, 3.057, 22.348], [4.289, 5.599, 15.078], [2.692, 3.081, 18.578], [0.722, 8.306, 22.768], [4.529, 8.309, 21.243], [5.643, 10.059, 20.958], [4.221, 6.811, 17.136], [5.368, 4.825, 17.007], [1.664, 4.824, 18.982], [0.721, 1.307, 22.771], [8.363, 6.56, 20.761], [9.568, 1.272, 19.087], [9.866, 4.801, 15.38], [5.757, 8.318, 17.567], [3.162, 4.81, 22.72], [8.369, 6.784, 18.639], [0.392, 6.554, 20.958], [4.069, 3.111, 17.058], [4.323, 8.274, 19.169], [1.925, 8.485, 18.188], [8.563, 9.965, 18.446], [7.128, 8.43, 18.997], [0.394, 3.057, 20.958], [3.113, 10.056, 20.76], [10.223, 9.997, 17.057], [9.779, 4.805, 21.245], [4.25, 4.924, 18.932], [6.425, 3.396, 18.069], [0.588, 1.279, 16.575], [1.865, 1.082, 18.253], [8.413, 1.311, 22.72], [1.865, 10.056, 22.345], [0.799, 8.12, 16.466], [8.784, 2.429, 16.663], [6.7, 6.337, 17.54], [9.779, 1.308, 21.244], [5.971, 1.307, 22.773], [7.115, 6.558, 22.347], [8.235, 2.756, 18.653], [3.163, 8.307, 22.718], [2.812, 6.486, 18.657], [3.163, 1.309, 22.713], [9.608, 8.35, 19.197], [8.41, 4.808, 22.716], [4.529, 4.808, 21.245], [9.181, 4.742, 18.773], [8.414, 8.308, 22.72], [8.363, 10.059, 20.762], [0.116, 4.955, 17.135], [5.642, 3.058, 20.959], [3.114, 6.558, 20.761], [5.972, 8.31, 22.771], [7.443, 9.301, 16.685], [0.39, 10.056, 20.958], [1.618, 6.245, 16.93], [4.531, 1.307, 21.242], [7.117, 10.058, 22.349], [5.642, 6.559, 20.957], [6.421, 1.522, 15.74], [1.069, 3.155, 17.179], [2.597, 7.97, 15.343], [9.462, 1.653, 12.693], [7.209, 8.913, 14.563], [8.459, 4.926, 13.853], [6.888, 4.185, 15.629], [10.444, 8.668, 14.71], [0.384, 1.684, 14.439], [3.806, 4.713, 13.101]]}, "structure_after_r2SCAN": {"cell_angstrom": [10.5, 10.5, 28.0], "elements": "Si O Si O Si O Si Si O O O Si O Si O O O Si O O O O Si O Si O O O O Si O O O O O O Si Si Si Si Si O O O O O Si O O O O O O O O O Si O O O Si Si O O O Si O Si O O Si Si O O Hf Hf O O Hf O Hf O O O O Hf Hf O Hf O Hf O O Hf O O O O O Hf O Hf O O O O Hf O O O O Hf O O Hf O O Hf Hf O O Hf O Hf Hf O Hf O O O Hf O O O Hf O O O O O O Hf Hf O O O O Dy Dy Dy O O O Dy", "tags": "0101000011111101111111011001100100101110100001111000001000010100110100101212211221211221122211122111212111112212111122111222121212212212221212221111111111", "positions_angstrom": [[3.743, 9.258, 7.323], [2.172, 0.548, 12.77], [0.996, 9.025, 6.482], [6.278, 2.589, 10.837], [5.669, 6.847, 7.49], [3.729, 0.395, 7.537], [1.188, 6.043, 6.162], [9.689, 3.949, 5.931], [7.758, 10.012, 12.446], [3.273, 6.782, 12.472], [10.02, 3.835, 12.339], [8.715, 0.974, 9.349], [1.558, 7.559, 10.407], [0.698, 3.86, 11.261], [6.398, 7.084, 8.915], [9.977, 9.001, 11.921], [2.342, 0.865, 15.556], [10.096, 7.994, 13.213], [0.178, 4.412, 9.862], [8.643, 9.903, 9.821], [2.885, 2.893, 13.721], [1.259, 2.316, 11.126], [3.985, 4.706, 6.284], [6.178, 4.632, 12.781], [2.252, 1.001, 11.216], [5.349, 4.508, 5.358], [6.988, 3.467, 7.192], [9.028, 1.846, 10.621], [8.621, 7.355, 13.605], [10.188, 5.199, 8.597], [9.614, 4.097, 7.558], [8.207, 2.739, 13.852], [8.946, 6.193, 8.881], [3.477, 3.138, 6.522], [1.886, 4.944, 11.595], [4.702, 2.614, 8.604], [2.08, 1.558, 14.097], [8.487, 9.172, 11.246], [4.76, 2.6, 10.202], [4.295, 1.884, 7.22], [6.207, 4.188, 11.26], [2.595, 9.152, 6.174], [4.532, 5.652, 7.534], [8.241, 4.316, 5.226], [0.747, 9.041, 8.093], [3.74, 1.512, 10.795], [1.874, 6.637, 11.748], [7.92, 7.67, 10.912], [0.555, 6.79, 12.719], [8.18, 1.117, 6.188], [0.695, 7.567, 5.815], [9.844, 1.242, 8.197], [0.072, 10.287, 5.994], [0.232, 5.026, 5.345], [1.784, 10.264, 10.266], [2.716, 5.594, 5.759], [6.854, 4.629, 6.04], [5.634, 1.477, 6.407], [7.288, 1.22, 8.598], [4.558, 4.172, 10.786], [9.772, 1.103, 6.546], [7.656, 2.821, 15.356], [5.046, 8.304, 6.987], [3.22, 8.6, 8.716], [7.237, 5.129, 10.464], [7.647, 6.547, 9.777], [6.85, 6.189, 6.55], [1.764, 8.854, 9.41], [0.929, 5.877, 7.774], [10.278, 2.436, 5.747], [4.069, 7.317, 15.283], [7.044, 1.832, 7.102], [4.792, 10.296, 17.122], [3.274, 3.263, 20.523], [5.576, 1.714, 17.301], [2.025, 6.755, 22.109], [6.128, 5.01, 22.533], [9.823, 7.102, 16.884], [3.231, 10.254, 18.443], [0.879, 5.006, 22.535], [2.026, 3.257, 22.109], [4.333, 1.612, 18.944], [8.523, 3.257, 20.523], [5.469, 8.192, 15.084], [7.22, 1.187, 18.366], [9.937, 8.505, 21.005], [7.275, 3.258, 22.11], [4.397, 5.736, 14.933], [2.829, 3.28, 18.359], [0.881, 8.506, 22.529], [4.688, 8.509, 21.005], [5.802, 10.259, 20.719], [4.343, 7.013, 16.929], [5.503, 5.015, 16.8], [1.812, 5.025, 18.781], [0.88, 1.508, 22.532], [8.522, 6.76, 20.522], [9.732, 1.476, 18.815], [9.975, 4.944, 15.181], [5.878, 8.498, 17.37], [3.322, 5.011, 22.481], [8.513, 6.966, 18.401], [0.551, 6.754, 20.719], [4.213, 3.29, 16.842], [4.461, 8.485, 18.941], [2.063, 8.678, 17.975], [8.679, 10.142, 18.239], [7.259, 8.608, 18.789], [0.553, 3.258, 20.719], [3.272, 10.257, 20.521], [10.319, 10.139, 16.872], [9.938, 5.006, 21.006], [4.398, 5.128, 18.704], [6.563, 3.581, 17.862], [0.617, 1.466, 16.514], [1.963, 1.298, 18.15], [8.572, 1.511, 22.481], [2.024, 10.256, 22.106], [0.936, 8.32, 16.256], [8.911, 2.578, 16.456], [6.83, 6.529, 17.326], [9.938, 1.508, 21.005], [6.13, 1.508, 22.534], [7.274, 6.758, 22.108], [8.36, 2.954, 18.44], [3.322, 8.508, 22.48], [2.935, 6.685, 18.438], [3.322, 1.509, 22.474], [9.747, 8.533, 18.965], [8.569, 5.009, 22.478], [4.688, 5.009, 21.006], [9.325, 4.932, 18.543], [8.573, 8.508, 22.481], [8.522, 10.259, 20.524], [0.258, 5.141, 16.907], [5.802, 3.258, 20.72], [3.273, 6.758, 20.522], [6.131, 8.51, 22.532], [7.568, 9.484, 16.486], [0.549, 10.257, 20.719], [1.752, 6.433, 16.701], [4.69, 1.508, 21.003], [7.276, 10.258, 22.11], [5.801, 6.76, 20.718], [6.542, 1.674, 15.55], [1.228, 3.355, 16.969], [2.723, 8.15, 15.13], [9.497, 1.606, 12.645], [7.34, 9.011, 14.4], [8.584, 5.017, 13.642], [7.038, 4.347, 15.447], [10.539, 8.819, 14.499], [0.444, 1.762, 14.373], [3.861, 4.714, 13.056]]}, "notes_on_the_results": {"known_limit": "Where our DFT code holds a lanthanide's 4f shell in the core, it uses pslibrary's PAW files with an added f projector. That projector was set by agreement with VASP, so a repeat in VASP isn't wholly independent. "}, "run_times": ["melt and quench of 2 cells with the learned potential PET-MAD, 64 runs (154 atoms): 2,453 to 8,651 s each on 4 vCPUs (AMD EPYC, Intel Xeon).", "r²SCAN relaxation in our DFT code, 128 runs (154 atoms): 119 to 1,497 s each on 16 vCPUs (AMD EPYC, Intel Xeon).", "HSE06 single point in our DFT code, 4 runs (154 atoms): 420 to 805 s each on 16 vCPUs (AMD EPYC, Intel Xeon)."]}